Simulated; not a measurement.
{"film": "amorphous In–Ga–Zn oxide (In:Ga:Zn = 1:4:1)", "defect": "one added H", "series": "Added H atoms in amorphous In–Ga–Zn oxide (In:Ga:Zn = 1:4:1), from site to site", "method": "Plane-wave PAW DFT in our DFT code, at the one k-point (¼, ¼, ¼) and at the film's own fixed lattice. r²SCAN found the structures, with the middle of a smooth cutoff at 330 eV in the searches and then at 540 eV. HSE06, DD-PBE0 and HISS are single points at those structures, at 510 eV. DD-PBE0 has 1/ε∞ = 0.294 of exact exchange, by the film's calculated ε∞, and HISS is a double range-separated hybrid. An even number of electrons was relaxed without spin, and then tested for a lower magnetic state in r²SCAN, but in the hybrids only at saddles with a narrow gap. \"HSE06, relaxed\" is no single point, but has each structure converged again in HSE06. At each charge DFT relaxed starting structures about the site, and for a full shell that stayed there a learned potential proposed more. The lowest form at the site was taken, which needn't be the lowest in the cell. Where hops were searched, it then settled, step by step, into any lower minimum that it reaches with its electrons kept, either over less than 0.2 eV or, if that minimum is no hop away, by a way no higher than its lowest hop. Values are for the settled form unless they say otherwise. H was searched throughout one sphere, of radius 3.5 Å about an O, so its forms lie at different places. At +1 it's a hydroxyl. At −1 it was searched as H⁻ on metal, and separately as a hydroxyl beside two electrons that metals trap within 4.2 Å of the H, and a level takes the lower of those in each method unless it says otherwise. That second search mostly began by drawing two metals together as the O between them made way. It had no learned potential, hops or settling, so how fast its form arises is unknown, and charge 0 wasn't started from it. A formation energy has the Fermi level at the conduction edge, counts O from ½O₂ and H from ½H₂ at rest, and has Kumagai and Oba's correction for a charge's images. A level (q/q′) is the Fermi level at which those charges tie. Levels are counted from the same method's conduction edge in the perfect cell, with its atoms at rest, so a negative one is in the gap and a positive one in the band. That edge is at Γ, from a 2×2×2 mesh. Electrons that spread over more than a quarter of the atoms are the band's, and give no value. Atoms' shares and charges, lengths and harmonic wavenumbers are r²SCAN's. A free energy adds the ideal gas and three modes for each atom that comes or goes, and no other change in the film's vibrations or edges. To see whether the glass itself had relaxed, each full shell's form was undone, with any missing O put back in the best of up to 25 holes. A form one hop away wasn't, and may include such a gain. It's the end of one of the lowest few hops, and others may end lower. In, Ga and Zn count as bonded to O within 2.65, 2.35 and 2.5 Å, and to H within 2.45, 2.2 and 2.25. A bond to O is broken or made if it passes that by 0.15 Å on both sides. Coordinates are in Å from the O, the vacant site, the H or the middle of two H.", "film's_making": "The film is modelled by 8 cubic, periodic and stoichiometric cells of 174 atoms, with no surface and no hydrogen of their own. A learned potential cooled each from a melt, at 10 K/ps from 1,900 to 700 K, at no pressure. r²SCAN relaxed the cells to zero pressure, though a cube keeps a shear stress of about 1 GPa, and aged them: it put a vacancy (neutral, and +2) or a proton at each O, or a hydride beside each metal atom, relaxed, undid that and relaxed again, and kept any form that was over 0.04 eV lower with no O–O or metal–metal bond. A wider search can still find lower ones. A sputtered or ALD film isn't made so, and its structure may differ.", "known_errors": "At 34 sites r²SCAN's search was repeated with twice the effort and another seed. Of their 60 forms, 49 kept their energy within 0.05 eV. Seven came out lower, by up to 0.4 eV (about 30% of r²SCAN's gap), and four higher, by up to 0.75. Forms in five compositions were relaxed again in cells eight times as large, in r²SCAN at the lower cutoff and with no new search. Some bare vacancies then gave their electrons to the band, and fell by 0.4 to 1.5 eV (30% of r²SCAN's gap or more), so the small cell can hold forms that a film wouldn't. They were all three neutral ones whose filled level lay within 0.3 eV of the conduction edge, three of 13 from there to 0.7, and seven of nine at +1 within 0.6, but none of 13 deeper forms. With electrons kept at the defect, 39 levels moved by 0.05 eV (root mean square; 4% of that gap), and 81 formation energies by 0.06, but 20 others, in which more than five atoms move over 0.5 Å, by 0.18 (15%). At the same structures, 16 r²SCAN levels differed in VASP by 0.04 eV, and 40 formation energies by 0.07 (root mean squares; 3 and 5% of the gap). From each method's conduction edge, 29 levels lay on average 0.57 eV higher in r²SCAN than in the RPA with G₀W₀'s edge, and 0.40 higher in HSE06 (19 and 14% of G₀W₀'s gap). DD-PBE0's and HISS's differed from the RPA's by 2 and 5% of it (root mean squares), though their gaps are 17% wider. Those tests were made before the hydroxyl was searched at −1. With about twice the starts its energy stayed within 0.05 eV at 17 of 24 sites, fell at six, by up to 0.3 eV (about 25% of r²SCAN's gap), and rose at one, by 0.4. A site then also starts from the whole cell's other minima, which lowered about one in eight, by a median of 0.3 eV and up to 1.2. Others may be missed by as much. In cells eight times as large, 20 forms with two electrons trapped beside one H were relaxed again too. Five of the nine whose filled level lay over r²SCAN's conduction edge or within 0.3 eV of it gave them to the band, but none of 11 deeper ones. With their electrons kept, their levels moved by 0.05 eV (root mean square; 3% of r²SCAN's gap). With the hydroxyl, 13 r²SCAN levels differed in VASP by 0.02 eV (2% of the gap), and 11 lay on average 0.57 eV over the RPA's, HSE06's 0.36 over, DD-PBE0's 0.04 under and HISS's 0.06 over (19, 12, 1 and 2% of G₀W₀'s gap). The correction for images puts its whole charge at the H, which by a model of two point charges lowers its level by about 0.02 eV.", "lab_check": "We found no measured thermodynamic level or formation energy of this defect in an amorphous film, so those and their trends with composition are unchecked. r²SCAN and HSE06 make H a shallow donor in crystalline ZnO, In₂O₃ and β-Ga₂O₃, as H or muonium is observed to be, while DD-PBE0 and HISS put its (+1/−1) level 0.3 eV under β-Ga₂O₃'s conduction edge. In dense amorphous InGaZnO₄ each method makes the lowest H⁺ stabler than the lowest H⁻ up to the conduction edge, in all eight cells, and in HSE06 no neutral atom was stable at any of 58 sites, as measured carriers and muons imply. A hydroxyl beside two trapped electrons, which was searched after that check, is stabler than the cell's lowest H⁺ at the edge in one of them in DD-PBE0 and HISS, and in none in r²SCAN or HSE06. With no bar set, H⁻'s filled level there (at the 50 or so sites where it stood out from the valence band) was on average 27% shallower in HSE06 than a measured state that grows with H but may be OH's, and 3 to 6% deeper in HISS and DD-PBE0. Five of hydrogen's harmonic wavenumbers in crystalline ZnO and In₂O₃ were 5.3% from measured ones in r²SCAN (root mean square, with the stretches' anharmonicity taken out), which just misses our bar of 5%. HSE06's gap of amorphous InGaZnO₄ is 21% under measured ones, and DD-PBE0's and HISS's are 8 to 9% over.", "cell": {"atoms": "In12 Ga48 Zn12 O102", "side_Å": 12.87, "film's_density_g/cm³": 5.53}, "site": "cell 4, site 159, an O that was chosen at random, apart from its cell's others", "cell's_gap_eV": {"r²SCAN": 1.89, "HSE06": 3.02, "DD-PBE0": 4.16, "HISS": 3.99, "HSE06, relaxed": 3.07}, "calculated_static_permittivity_in_the_correction": 11.9, "charges": [{"charge": "+1", "starting_structures": "55, of which 16 went to another place or bonding", "hydrogen_is": "a hydroxyl", "hydrogen": [{"nearest_O_Å": 0.97, "next_O_Å": 2.2, "between_those_O_Å": 3.05, "nearest_O's_metals": "In at 2.09 Å (6 O), In at 2.17 Å (6 O)", "Bader_charge_e": 0.61}], "from_the_chosen_site_Å": 3.59, "film's_change": {"furthest_move": "O by 0.84 Å", "move_over_0.5_Å": "1 O", "bonds_broken": "1 In–O"}, "atoms_within_3.5_Å_xyz": "H 0.00 0.00 0.00; O 0.27 -0.39 -0.84; O 0.42 1.55 1.50; O -0.57 -0.93 2.31; In 0.94 0.94 -2.31; In 1.93 -1.78 -0.66; O -2.06 2.14 -0.15; O 2.82 -0.58 0.86; Ga 0.43 0.45 3.00; O 0.77 -2.97 0.69; Ga -0.82 2.86 1.03; In 2.55 1.53 1.19; O -1.34 0.64 -2.86; O 2.23 2.26 -0.82; O 2.75 -0.22 -2.11", "H's_wavenumbers_cm⁻¹": [3672, 830, 594], "formation_energy_eV": {"r²SCAN": -0.68, "HSE06": -0.55, "DD-PBE0": -0.11, "HISS": -0.3, "HSE06, relaxed": -0.55}, "of_which_the_images'_correction_in_r²SCAN_eV": 0.13, "to_add_for_a_free_energy_eV": {"for its H, against 0.05 bar of H₂": {"100 °C": 0.43, "250 °C": 0.55}}}, {"charge": "0", "searched_without": "any start from the hydroxyl beside trapped electrons, which with one electron may be a form too, and the lowest", "starting_structures": "2, of which 2 gave electrons to the conduction band", "no_form": "r²SCAN found none here, and the hybrids weren't tried."}, {"charge": "−1", "searched_as": "H⁻ on metal", "starting_structures": "45, of which 7 went to another place or bonding and 6 gave electrons to the conduction band", "hydrogen_is": "H on metal", "hydrogen": [{"nearest_O_Å": 2.395, "its_metals": "In at 1.75 Å (5 O)", "Bader_charge_e": -0.4}], "from_the_chosen_site_Å": 3.19, "film's_change": {"furthest_move": "O by 0.62 Å", "move_over_0.5_Å": "1 O", "bonds_broken": "1 In–O"}, "atoms_within_3.5_Å_xyz": "H 0.00 0.00 0.00; In 0.29 -0.57 -1.62; O -0.02 0.36 2.37; O 2.08 1.35 0.02; Ga -1.27 1.50 1.64; O -0.35 1.78 -1.90; O -0.29 -2.46 -1.02; In 2.02 0.24 1.76; O -2.57 0.86 0.47; Ga 0.84 2.57 -0.66; Zn -2.20 1.14 -1.40; O -0.33 2.82 0.72; O -1.93 -0.60 -2.32; O 2.41 -1.36 -1.43; O 2.26 -1.90 1.42", "H's_wavenumbers_cm⁻¹": [1732, 735, 582], "highest_filled_Kohn–Sham_level_with_over_8%_on_H,_where_near_or_over_the_valence_edge_eV": {"r²SCAN": -1.23, "HSE06": -2.14, "DD-PBE0": -3.23, "HISS": -2.95, "HSE06, relaxed": -2.19}, "formation_energy_eV": {"r²SCAN": 1.21, "HSE06": 0.97, "DD-PBE0": 0.46, "HISS": 0.53, "HSE06, relaxed": 0.93}, "of_which_the_images'_correction_in_r²SCAN_eV": 0.14, "to_add_for_a_free_energy_eV": {"for its H, against 0.05 bar of H₂": {"100 °C": 0.3, "250 °C": 0.42}}}, {"charge": "−1", "searched_as": "a hydroxyl beside two trapped electrons", "starting_structures": "103, of which 25 went to another place or bonding, 29 gave electrons to the conduction band and 6 trapped their charge elsewhere in the film", "hydrogen_is": "a hydroxyl", "hydrogen": [{"nearest_O_Å": 0.969, "next_O_Å": 2.36, "between_those_O_Å": 2.66, "nearest_O's_metals": "Ga at 2.02 Å (5 O), In at 2.17 Å (6 O), Zn at 2.23 Å (4 O)", "Bader_charge_e": 0.59}], "trapped_electrons": {"of_the_highest_filled_level": "In with 4 O has 31% (and gains 0.89 e), Ga with 4 O has 8% (and gains 0.18 e)", "closest_of_those_metals": "In–Ga at 2.75 Å, against 3.61 in the perfect film"}, "from_the_chosen_site_Å": 2.88, "film's_change": {"furthest_move": "In by 2.15 Å", "move_over_0.5_Å": "1 In and 1 O", "bonds_broken": "3 In–O", "bonds_made": "1 In–O"}, "atoms_within_3.5_Å_xyz": "H 0.00 0.00 0.00; O 0.17 -0.95 0.07; O 2.24 0.68 -0.33; Ga 2.14 -1.25 -0.25; O -0.58 1.74 -1.81; O -0.35 0.21 2.59; Zn 0.51 -1.47 2.21; In -0.67 -2.12 -1.56; O 0.29 -0.56 -2.87; Ga -2.07 0.38 2.09; O -2.23 1.76 0.92; In 1.47 1.42 -2.21; O 2.30 -1.83 1.53; In -0.58 3.35 0.68; O 1.48 -2.89 -1.26", "H's_wavenumbers_cm⁻¹": [3698, 825, 784], "trapped_electrons'_Kohn–Sham_level_eV": {"r²SCAN": -0.12, "HSE06": -0.65, "DD-PBE0": -1.59, "HISS": -1.07, "HSE06, relaxed": -0.81}, "formation_energy_eV": {"r²SCAN": 0.88, "HSE06": 0.68, "DD-PBE0": 0.28, "HISS": 0.63, "HSE06, relaxed": 0.64}, "of_which_the_images'_correction_in_r²SCAN_eV": 0.11, "to_add_for_a_free_energy_eV": {"for its H, against 0.05 bar of H₂": {"100 °C": 0.45}}, "relaxed_at_+1,_in_r²SCAN_at_the_lower_cutoff": {"over_the_form_given_at_+1_eV": 0.53, "film's_furthest_atom_from_its_first_place_Å": 2.69}}], "level_(+1/−1)_from_the_conduction_edge_eV": {"r²SCAN": 0.78, "HSE06": 0.62, "DD-PBE0": 0.19, "HISS": 0.41, "HSE06, relaxed": 0.59}, "that_level_with_each_form_at_−1_eV": {"searched as H⁻ on metal": {"r²SCAN": 0.95, "HSE06": 0.76, "DD-PBE0": 0.29, "HISS": 0.41, "HSE06, relaxed": 0.74}, "searched as a hydroxyl beside two trapped electrons": {"r²SCAN": 0.78, "HSE06": 0.62, "DD-PBE0": 0.19, "HISS": 0.46, "HSE06, relaxed": 0.59}}, "stable_charge_at_the_conduction_edge,_before_any_hop": {"r²SCAN": "+1", "HSE06": "+1", "DD-PBE0": "+1", "HISS": "+1", "HSE06, relaxed": "+1"}, "those_methods_agree_on_it": true, "notes": ["At charge +1, it settled outside the places or the bonding that were searched, and the values are for where it went.", "In the second form at −1, in r²SCAN, the highest filled level lies over the conduction edge or within 0.3 eV of it, so in a larger cell the band may take its electrons.", "In the second form at −1, the film doesn't go back once the defect is undone, but in r²SCAN stays 0.72 eV over where it began."], "note_on_the_runs": "A run of rough relaxations has up to four, with the time of all and the steps of the longest.", "run_times": ["rough r²SCAN relaxations of a search, in our DFT code, 61 runs (174 to 175 atoms): 105 to 2,213 s each on 4 vCPUs (AMD EPYC, AMD EPYC 9755, Intel Xeon).", "relaxations with a learned potential, and not DFT, 2 runs (175 atoms): 5 to 6 s each on one shared H100.", "r²SCAN relaxation and single point, in our DFT code, 4 runs (174 to 175 atoms): 185 to 573 s each on 8 vCPUs (AMD EPYC, Intel Xeon).", "single points in HSE06, DD-PBE0, HISS, with the search for lower states, in our DFT code, 3 runs (175 atoms): 43 to 46 s each on one H100.", "HSE06 relaxation and single point, in our DFT code, 3 runs (175 atoms): 22 to 33 s each on one H100.", "r²SCAN force constants by finite differences, in our DFT code, 3 runs (175 atoms): 164 to 354 s each on 8 vCPUs (AMD EPYC).", "the molecule H₂ in each method, in our DFT code (2 atoms): 68 s on one H200.", "rough r²SCAN relaxations of a search, in our DFT code (174 atoms): 8 s on one H200.", "r²SCAN relaxation and single point, in our DFT code (174 atoms): 13 s on one H200.", "single points in HSE06, DD-PBE0, HISS, with the search for lower states, in our DFT code (174 atoms): 36 s on one H200.", "HSE06 relaxation and single point, in our DFT code (174 atoms): 19 s on one H200.", "single points in r²SCAN, HSE06, DD-PBE0, HISS, with the search for lower states, in our DFT code (174 atoms): 114 s on one H200.", "single points in HSE06, with the search for lower states, in our DFT code (174 atoms): 37 s on one H200."]}